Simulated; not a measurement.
{"property": "capture of carriers at a defect's level", "host": "zinc-blende InP", "formula": "InP", "space_group": "F-43m", "defect": "Pt on a site of In", "symbol": "Pt_In", "level": "(0/-1)", "series": ["Capture at the levels of Pt_In in zinc-blende InP", "Capture at the (0/-1) level of Pt_In in zinc-blende InP, alone and with a neighbouring defect", "Capture at the (0/-1) level of defects on a site of In in zinc-blende InP", "Capture at the (0/-1) level of Pt on a cation's site, in several hosts"], "method": "Every value is calculated by DFT, and not measured, in our plane-wave PAW DFT code. Each is under its method's name: the screened hybrid HSE06; DD-r²SCAN, which is r²SCAN with a share of 1/ε∞ = 0.103 of unscreened exact exchange; the middle-range hybrid HISS; or plain r²SCAN, whose gap is too narrow. The cell has 216 sites, on r²SCAN's lattice, with one mean-value k-point and smooth cutoffs centred on 330 eV (HSE06 and HISS) and 570 eV (DD-r²SCAN and r²SCAN). Each charge's start came from a search of many sites, shapes and spins in r²SCAN and HSE06. HSE06 relaxed those starts. To find two states that a downhill path joins, one charge's structure is then given the other charge and relaxed. Each method relaxed both states at those spins, and followed each along the line through the minima, with closed shells kept unpolarised. Lower electronic states were searched for at both minima's structures, and not at the other points. The points take a looser SCF tolerance than the default, which moved a test's energy by under 0.2 meV. Where the carrier leaves its orbital on the defect, the difference of the two curves is extended as a straight line. Levels have Kumagai and Oba's correction (Phys. Rev. B 89, 195205), and count from that method's own band edges. The ions beyond the cell are added, as a second vibration that a point charge displaces, to the relaxation energies, Huang–Rhys factors, light, barriers and cross-sections. Cross-sections follow Alkauskas, Yan and Van de Walle (Phys. Rev. B 90, 075202), on each method's anharmonic curves. All take HSE06's electron–phonon coupling with the bands within 26 meV of the edge, uncorrected for the cell's charge, and a point charge's Sommerfeld factor at HSE06's harmonic mean mass. That analysis is by our own code. There is no spin–orbit coupling, dispersion term, vibrational entropy or narrowing of the gap by vibrations.", "lab_check": {"result": "This kind missed most of the marks that were set before it was compared with measurements. Only its levels passed. The figures are HSE06's, mostly for Si, Ge and GaN, and no gate oxide or silicon nitride was checked.", "levels": "Passed in HSE06 and DD-r²SCAN, and missed in the other two. 55 of 57 were found, and missed by 0.13 eV on average (10% of the gap), and by up to 0.67. DD-r²SCAN's missed by 0.13, HISS's by 0.18 and r²SCAN's by 0.28. Differences within a host missed by 0.14 eV, which is 90% of their mean size, though those over 0.2 eV had the right sign in 93% of pairs. The only three in oxides (Ga₂O₃ and ZnO) were all about 0.4 eV too shallow (34 to 71% of their depth). HSE06's gaps of GaN and AlN are 8% too narrow, and the other hybrids' 5 to 16% too wide. Oxides' gaps may be further off.", "relaxation_energies": "Missed. 20 were too large by 0.17 eV on average (53% of the measured mean), as an offset and not a factor, and the other hybrids' were larger still. In GaN about 0.07 eV of that comes from how the measured ones are defined. Changes within a host were good to 28%, and those over 0.1 eV had the right sign in 96% of pairs. Ten phonon energies were 37% too low, largely as they leave out the ions beyond the cell.", "light": "Missed. All 16 energies were too low, by 0.45 eV on average (17%; DD-r²SCAN's missed by 12% and HISS's by 11%) and by up to 1.3 in ZnO, though changes over 0.2 eV within a host all had the right sign. Ten widths in GaN were within 11% on average, but their order was unreliable.", "cross_sections": "Missed badly. 30 of 44 got a value. The 16 that release under three times their relaxation energy were off by a median factor of 10, and by up to 10⁵. The other 14 were off by a median factor of about 6,000, and by up to 10¹⁰ or more, nearly all too low, as were all 7 at attractive centres.", "barriers": "Missed. The cross-sections' own had a value for only 11, which missed by 0.02 eV on average, or as much as their size. Of the 16 classical barriers on the curves, 8 were under 0.1 eV, and the rest were 0.12 to 2.3 eV. So a high barrier or a small cross-section here doesn't show that the real capture is slow."}, "known_error": "A random sample, of 69 levels of 25 defects, was repeated in HSE06 in a cell about twice as large, at one k-point. In gaps over 2 eV the levels moved by 0.3% of the gap on average, the relaxation energies by 1.5% of their mean and the barriers by 5% of theirs. In narrower gaps those were 1.3%, 7% and 27%, the last mostly in a few cases. Cross-sections typically moved under twofold, but at worst by over 10⁵ (in Ge). By the later, fuller set of those repeats, about one in nine distances between the minima, and one in seven Huang–Rhys factors, moved by 10% or more. Searching 26 crossings in all coordinates changed their barriers by about 20% of their mean, and lowered 5 by over 0.1 eV. In a small cell, VASP's HSE06 repeated 172 sums of the two relaxation energies to 0.3% of their mean in the wider gaps, and to 0.5% in the narrower. In one more it ended in another electronic state, and was 55% higher. A barrier that rests on an extended curve is rough. Searching 47 defects again, with three times the random moves, found a state that was over 0.1 eV lower at 5 of their 154 stable charges (3%), all in oxides.", "definitions": "Q is the mass-weighted distance along the straight line from the higher charge's minimum (x = 0) to the lower's (x = 1). A charge's relaxation energy is its energy at the other's structure above its own minimum. Its phonon energy is from the cell's curvature along Q about that minimum, and its Huang–Rhys factor counts the phonons in its relaxation. A barrier on the curves is the least classical energy at which the two states meet, with the carrier at its band's edge. Tunnelling or a crossing off the line can make a real activation energy far lower, and a repulsive centre's field adds to it. Marcus's is (released − λ)²/4λ, for the mean relaxation energy λ, where the two are within twofold. A capture is inverted if it releases more than the final charge's relaxation energy. Light's energies are vertical ones, between the level and that band's edge. They're given where they lie in the gap and both charges keep the carrier on the defect, and don't show that it glows. A width is at half height, for a Gaussian. It takes one vibration along the line for all those in the cell, and so is narrower than they would give wherever soft and stiff ones both take part. A cross-section is for direct capture by many phonons alone, into one final structure, and is the coefficient over √(3kT/m), with the density-of-states mass. It leaves out capture through excited or hydrogen-like states, other vibrations, Auger capture and light, so a real one can be far larger. The carrier is taken to be in its band, though many oxides trap holes by themselves. A host's atom between the sites, with an empty site beside it, has sometimes just swung aside by about 1 Å, with its bonds whole. A small v is a vacancy.", "notes_with_values_in_HSE06_unless_they_name_another_method": ["Some of these results are doubtful; see the notes after them."], "band_gap_eV": {"HSE06": 1.35, "DD-r²SCAN": 1.48, "HISS": 1.73, "r²SCAN": 1.03}, "level_above_valence_band_eV": {"HSE06": 0.81, "DD-r²SCAN": 0.87, "HISS": 0.95, "r²SCAN": 0.64}, "distance_between_the_minima_u½Å": {"HSE06": 3.61, "DD-r²SCAN": 3.57, "HISS": 3.59, "r²SCAN": 3.11}, "longest_move_of_an_atom_Å": {"HSE06": 0.15, "DD-r²SCAN": 0.15, "HISS": 0.15, "r²SCAN": 0.13}, "part_of_each_relaxation_energy_from_ions_beyond_the_cell_eV": 0.03, "states": [{"charge": 0, "net_spin_μB": 3, "structure_in_HSE06": "One Pt lies on a 4-fold site of In, with 4 P at 2.37 Å.", "relaxation_energy_eV": {"HSE06": 0.22, "DD-r²SCAN": 0.21, "HISS": 0.24, "r²SCAN": 0.17}, "phonon_energy_meV": {"HSE06": 11, "DD-r²SCAN": 11, "HISS": 12, "r²SCAN": 11}, "Huang_Rhys_factor": {"HSE06": 18.0, "DD-r²SCAN": 17.0, "HISS": 19.0, "r²SCAN": 13.0}}, {"charge": -1, "net_spin_μB": 2, "structure_in_HSE06": "One Pt lies on a 4-fold site of In, with 4 P at 2.36 to 2.38 Å.", "relaxation_energy_eV": {"HSE06": 0.19, "DD-r²SCAN": 0.18, "HISS": 0.2, "r²SCAN": 0.16}, "phonon_energy_meV": {"HSE06": 11, "DD-r²SCAN": 11, "HISS": 11, "r²SCAN": 11}, "Huang_Rhys_factor": {"HSE06": 16.0, "DD-r²SCAN": 15.0, "HISS": 16.0, "r²SCAN": 13.0}}], "electron_capture": {"reaction": "Pt_In(0) + e⁻ → Pt_In(-1)", "centre": "neutral", "energy_released_eV": {"HSE06": 0.53, "DD-r²SCAN": 0.61, "HISS": 0.78, "r²SCAN": 0.38}, "barrier_rests_on_an_extended_curve_in": "HSE06, DD-r²SCAN, HISS and r²SCAN", "barrier_on_the_curves_eV": {"HSE06": 0.24, "DD-r²SCAN": 0.37, "HISS": "0.4 to 0.6, by where the extension begins", "r²SCAN": 0.1}, "Marcus's_barrier_eV": {"HSE06": 0.14, "DD-r²SCAN": 0.22, "HISS": 0.34, "r²SCAN": 0.08}, "emitted_light_eV": {"HSE06": 0.35, "DD-r²SCAN": 0.43, "HISS": 0.57, "r²SCAN": 0.23}, "its_width_at_0_K_eV": {"HSE06": 0.11, "DD-r²SCAN": 0.11, "HISS": 0.11, "r²SCAN": 0.11}, "absorbed_light_that_frees_the_carrier_eV": {"HSE06": 0.75, "DD-r²SCAN": 0.82, "HISS": 1.02, "r²SCAN": 0.55}, "direct_multiphonon_cross_section_at_300_K_cm²": {"HSE06": 9e-19, "DD-r²SCAN": 3.6e-20, "r²SCAN": 4.2e-17}, "its_range_among_the_hybrids_in_decades": 1.4, "in_HSE06": {"coupling_eV_per_u½Å": 0.0027, "coupling_taken_at": "Pt_In(-1)", "Sommerfeld_factor_at_300_K": 1.0, "coefficient_at_300_K_cm³_per_s": 3.7e-11, "cross_section_cm²": {"150 K": 5.2e-20, "450 K": 4.9e-18}, "its_activation_energy_near_300_K_eV": 0.11}}, "hole_capture": {"reaction": "Pt_In(-1) + h⁺ → Pt_In(0)", "centre": "attractive", "energy_released_eV": {"HSE06": 0.81, "DD-r²SCAN": 0.87, "HISS": 0.95, "r²SCAN": 0.64}, "barrier_rests_on_an_extended_curve_in": "HSE06, DD-r²SCAN, HISS and r²SCAN", "barrier_on_the_curves_eV": {"HSE06": 0.44, "DD-r²SCAN": 0.56, "HISS": 0.52, "r²SCAN": 0.39}, "Marcus's_barrier_eV": {"HSE06": 0.47, "DD-r²SCAN": 0.58, "HISS": 0.6, "r²SCAN": 0.36}, "emitted_light_eV": {"HSE06": 0.6, "DD-r²SCAN": 0.66, "HISS": 0.71, "r²SCAN": 0.48}, "its_width_at_0_K_eV": {"HSE06": 0.14, "DD-r²SCAN": 0.13, "HISS": 0.14, "r²SCAN": 0.12}, "absorbed_light_that_frees_the_carrier_eV": {"HSE06": 1.0, "DD-r²SCAN": 1.05, "HISS": 1.16, "r²SCAN": 0.8}, "doubts_on_the_cross_section": "In HSE06 the capture releases over three times its relaxation energy, where one vibration gives far too little, and other routes usually take over. An attractive centre often captures much faster through its hydrogen-like states.", "direct_multiphonon_cross_section_at_300_K_cm²": {"HSE06": 4.2e-19, "DD-r²SCAN": 2e-20, "HISS": 2.4e-20, "r²SCAN": 3.3e-18}, "its_range_among_the_hybrids_in_decades": 1.3, "in_HSE06": {"coupling_eV_per_u½Å": 0.01, "coupling_taken_at": "Pt_In(0)", "Sommerfeld_factor_at_300_K": 5.4, "coefficient_at_300_K_cm³_per_s": 5.9e-12, "cross_section_cm²": {"150 K": 1.7e-21, "450 K": 9.9e-18}, "its_activation_energy_near_300_K_eV": 0.21}}, "agreement_between_methods": {"the_level_lies": {"in the gap's upper half": "HSE06, DD-r²SCAN, HISS and r²SCAN"}, "the_lower_barrier_on_the_curves_is": {"the electron's": "HSE06, DD-r²SCAN and r²SCAN"}, "the_electron's_capture_is": {"inverted": "HSE06, DD-r²SCAN, HISS and r²SCAN"}, "the_hole's_capture_is": {"inverted": "HSE06, DD-r²SCAN, HISS and r²SCAN"}, "range_of_λ_among_the_hybrids_as_percent_of_its_mean": 13}, "atoms_in_HSE06": {"orbital_that_takes_the_carrier": "By Löwdin's projections at x = 0.5 and one k-point, which can make like atoms differ, it has 28% on Pt1 (mostly d), 23% on P1 (mostly p) and 11% on P2 (mostly p), and 6% on the half of the atoms that is furthest from the defect.", "bonds_and_near_distances_that_change_most_Å_from_0_to_-1": ["In5–P1 2.582 → 2.522", "In3–P2 2.580 → 2.525", "In4–P1 2.582 → 2.549", "In6–P1 2.582 → 2.550", "P4–In2 2.580 → 2.559", "In1–P3 2.580 → 2.560"], "columns": "atom | place at x = 0, in Å from the defect's middle | move to x = 1, in Å | moments at x = 0 and 1, in μB | Bader charges likewise", "nearest_atoms": ["Pt1 | 0.00 0.00 0.00 | -0.02 0.15 -0.02 | 1.00 0.76 | -0.21 -0.25", "P1 | -1.37 1.37 -1.37 | -0.09 -0.01 -0.09 | 0.25 0.08 | -0.67 -0.76", "P2 | 1.36 1.38 1.36 | 0.07 -0.08 0.07 | 0.25 0.13 | -0.67 -0.71", "P3 | -1.38 -1.36 1.36 | 0.06 0.04 -0.03 | 0.25 0.19 | -0.67 -0.66", "P4 | 1.36 -1.36 -1.38 | -0.03 0.04 0.06 | 0.25 0.19 | -0.67 -0.66", "In1 | -0.01 -2.91 2.91 | -0.01 0.04 -0.02 | 0.04 0.02 | 0.97 0.96", "In2 | 2.91 -2.91 -0.01 | -0.02 0.03 -0.01 | 0.04 0.02 | 0.97 0.96", "In3 | 2.91 0.01 2.91 | 0.06 0.01 0.06 | 0.04 0.01 | 0.97 0.96", "In4 | -2.92 2.92 -0.01 | -0.01 -0.02 -0.05 | 0.04 0.03 | 0.97 0.97", "In5 | -2.92 0.01 -2.92 | -0.06 0.03 -0.06 | 0.04 0.01 | 0.97 0.97", "In6 | 0.00 2.92 -2.92 | -0.05 -0.02 0.00 | 0.04 0.03 | 0.97 0.97"]}, "curves_in_HSE06": {"columns": "x | Q in u½Å | the cell's energy in eV above its own minimum, of Pt_In(0) | of Pt_In(-1). Brackets mark a point that the curve leaves out, as one charge's electrons are changing their state there or before it, and a dash one that wasn't obtained.", "points": ["-3.88 | -14.01 | 2.562 | –", "-2.79 | -10.05 | 1.383 | –", "-1.80 | -6.49 | 0.593 | –", "-0.86 | -3.12 | 0.139 | (0.354)", "0.00 | 0.00 | 0.000 | 0.157", "0.25 | 0.90 | 0.012 | 0.093", "0.50 | 1.80 | 0.047 | 0.042", "0.75 | 2.71 | 0.106 | 0.011", "1.00 | 3.61 | 0.188 | 0.000", "1.91 | 6.88 | 0.675 | 0.151", "2.79 | 10.08 | (1.379) | 0.616", "3.66 | 13.21 | – | 1.411", "4.56 | 16.46 | – | 2.602"]}, "host_crystal": {"primitive_cell_Å": ["2.9534 -2.9534 0.0000", "-2.9534 0.0000 -2.9533", "2.9534 2.9534 0.0000"], "supercell_matrix": [[-3, -6, -3], [-3, 0, 3], [-3, 0, -3]], "nearest_image_Å": 17.7, "means_over_directions_in_r²SCAN": {"optical_permittivity": 9.74, "static_permittivity": 12.7, "mean_longitudinal_optical_phonon_meV": 42}, "masses_of_one_band_and_valley_in_HSE06": {"electron": {"density_of_states": 0.081, "harmonic_mean": 0.081}, "hole": {"density_of_states": 0.68, "harmonic_mean": 0.17}}}, "notes_on_the_results": {"notes_with_values_in_HSE06_unless_they_name_another_method": ["In the search for starts Pt_In(0) had another spin within 0.1 eV, so its spin is undecided.", "In the search for starts Pt_In(-1) had another spin within 0.1 eV, so its spin is undecided.", "In this host bonds that should be equal can come out slightly unequal. "]}, "run_times": ["HSE06 relaxation and search for lower electronic states in our DFT code, 3 runs (216 atoms): 43 to 87 s each on one H100.", "HSE06 in our DFT code: both charges' relaxations, the points of both curves, and the searches for lower electronic states (216 atoms): 511 s on one H100.", "HSE06 relaxation of the perfect supercell, and band edges in the primitive cell, in our DFT code (216 atoms): 14 s on one H100.", "HSE06 electron–phonon couplings with the band edges in our DFT code (216 atoms): 318 s on one H100.", "DD-r²SCAN in our DFT code: both charges' relaxations, the points of both curves, and the searches for lower electronic states (216 atoms): 1,113 s on one H100.", "DD-r²SCAN relaxation of the perfect supercell, and band edges in the primitive cell, in our DFT code (216 atoms): 27 s on one H100.", "HISS in our DFT code: both charges' relaxations, the points of both curves, and the searches for lower electronic states (216 atoms): 594 s on one H100.", "HISS relaxation of the perfect supercell, and band edges in the primitive cell, in our DFT code (216 atoms): 26 s on one H100.", "r²SCAN in our DFT code: both charges' relaxations, the points of both curves, and the searches for lower electronic states (216 atoms): 6,068 s on 32 vCPUs (AMD EPYC 9755).", "r²SCAN relaxation of the perfect supercell, and band edges in the primitive cell, in our DFT code (216 atoms): 84 s on 32 vCPUs (AMD EPYC)."]}